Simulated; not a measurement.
{"formula": "C11H20N2O3", "space_group": "P1", "property": "orbital make-up of the electronic states", "method": {"name": "r²SCAN+rVV10, with Löwdin's projections of the states", "program": "our DFT code", "known_error": "In our tests on 61 crystals, our DFT code and VASP agreed within 0.05 eV on a centre and 1 point on a share nine times in ten, but another choice of orbitals often changes a share by 10 to 60% of itself, and typically moves a centre by 0.1 eV, or by 0.3 for an early metal's d and 0.7 for a metal's p."}, "notes": ["Our DFT code projects the states on free atoms' orbitals, made orthogonal by Löwdin's method, and our own script averages over energy, so counts and shares are approximate.", "A shell's centre is the mean energy of the middle 80% of its filled states, over all its element's atoms, and its marks are the means around their 10% and 90% points. Its count includes its share of the bonds, so a formally empty shell has one too.", "What a shell has below the lowest energy that is counted, as in the 2s bands of N, O and F, is left out, so its count can be short.", "Energies are from the valence-band top, and states are counted down to −12 eV. A shell may have gaps between its marks, so its centre is a mean and needn't be a level. Weight in a distant band can pull a mark far out, and the centre too.", "The shares of the highest filled and the lowest empty state are means over any states that are degenerate with them. Those within 0.3 eV can differ, since a flatter band nearby can outweigh that state.", "The rest of the states lies in shells that aren't named, such as most elements' outer s, or in no orbital, as between the atoms.", "The remaining notes are on the crystal's structure and ground state.", "In a crystal of molecules, the gap in r²SCAN+rVV10 was typically 35 to 45% narrower than by G₀W₀ in our tests."], "structure": {"cell": {"a": 5.873, "b": 6.863, "c": 7.67, "alpha": 89.38, "beta": 98.74, "gamma": 107.97}, "sites": [["C", "1a", 0, 0, 0], ["C", "1a", 0.015, 0.848, 0.8643], ["C", "1a", 0.0537, 0.6678, 0.4796], ["C", "1a", 0.1666, 0.3528, 0.1381], ["C", "1a", 0.2257, 0.1875, 0.0395], ["C", "1a", 0.4376, 0.132, 0.1448], ["C", "1a", 0.5506, 0.4189, 0.6029], ["C", "1a", 0.6395, 0.2324, 0.6459], ["C", "1a", 0.7238, 0.8307, 0.4069], ["C", "1a", 0.7984, 0.6557, 0.8395], ["C", "1a", 0.8771, 0.7547, 0.5523], ["H", "1a", 0.0153, 0.3943, 0.064], ["H", "1a", 0.1165, 0.2991, 0.2663], ["H", "1a", 0.1783, 0.6311, 0.5855], ["H", "1a", 0.1565, 0.7785, 0.3948], ["H", "1a", 0.1782, 0.8013, 0.8992], ["H", "1a", 0.1946, 0.9959, 0.6597], ["H", "1a", 0.2793, 0.2503, 0.9147], ["H", "1a", 0.3235, 0.4909, 0.1615], ["H", "1a", 0.3958, 0.0808, 0.2754], ["H", "1a", 0.3865, 0.4002, 0.6605], ["H", "1a", 0.4798, 0.0094, 0.0796], ["H", "1a", 0.5017, 0.4198, 0.4597], ["H", "1a", 0.6009, 0.2647, 0.1621], ["H", "1a", 0.5781, 0.8664, 0.4585], ["H", "1a", 0.6519, 0.7176, 0.2974], ["H", "1a", 0.8365, 0.9704, 0.3555], ["H", "1a", 0.8404, 0.0481, 0.9545], ["H", "1a", 0.9312, 0.0488, 0.6744], ["H", "1a", 0.9669, 0.9156, 0.1201], ["H", "1a", 0.9533, 0.5279, 0.4012], ["O", "1a", 0.4797, 0.0626, 0.6543], ["O", "1a", 0.7045, 0.5562, 0.9573], ["O", "1a", 0.8628, 0.2598, 0.6634], ["N", "1a", 0.0139, 0.9296, 0.6835], ["N", "1a", 0.7287, 0.6119, 0.6647]], "relaxed_in": "r²SCAN+rVV10", "starting_structure": "a measured one from the Crystallography Open Database"}, "values": {"filled_shells": {"C 2p": {"electrons_per_atom": 2.8, "centre_eV": -4.64, "lower_mark_eV": -8.3, "upper_mark_eV": -2.1}, "H 1s": {"electrons_per_atom": 0.7, "centre_eV": -4.92, "lower_mark_eV": -9.9, "upper_mark_eV": -2.3}, "O 2p": {"electrons_per_atom": 4.7, "centre_eV": -2.63, "lower_mark_eV": -6.5, "upper_mark_eV": -0.3}, "N 2p": {"electrons_per_atom": 3.5, "centre_eV": -5.85, "lower_mark_eV": -9.9, "upper_mark_eV": -0.6}}, "shares_within_0.3_eV_of_the_valence_band_top_percent": {"O 2p": 51, "N 2p": 26, "C 2p": 16, "H 1s": 3, "the rest": 4}, "shares_within_0.3_eV_of_the_conduction_band_bottom_percent": {"C 2p": 47, "O 2p": 20, "N 2p": 11, "H 1s": 11, "the rest": 10}, "shares_of_the_highest_filled_state_percent": {"O 2p": 48, "N 2p": 27, "C 2p": 18, "H 1s": 3, "the rest": 4}, "shares_of_the_lowest_empty_state_percent": {"C 2p": 39, "H 1s": 19, "O 2p": 16, "N 2p": 10, "the rest": 16}}, "ground_state": {"method": "r²SCAN+rVV10", "program": "our DFT code", "energy_above_hull_meV_per_atom": 101, "magnetic_order": "none"}, "notes_on_the_results": {"notes": ["The remaining notes are on the crystal's structure and ground state.", "Its volume ends 7% smaller than in the measured structure from which it began. The calculation leaves out thermal and zero-point expansion."]}, "run_times": {"this_property": ["Our DFT code, r²SCAN+rVV10 single point with density of states (36 atoms, 80 k-points, 720-point k-mesh for the density of states): 1.9 min on 16 vCPUs (AMD EPYC)."]}}